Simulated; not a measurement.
{"formula": "K2Se", "space_group": "Fm-3m", "property": "relaxed structure and ground state", "method": {"name": "MS2", "program": "VASP 6.6.1", "in_general": "The crystal is relaxed with density functional theory in VASP, a plane-wave PAW code, using MS2, a meta-GGA functional, with spin. DFT starts from a learned potential's guess (PET-MAD or PET-OMat) where that lies near the starting structure, and from the starting structure too where the guess goes far. A few collinear magnetic orders are tried wherever a moment survives, and the relaxation keeps the starting symmetry unless such an order lowers it. All this is at 0 K, for perfectly ordered crystals, without zero-point energy, spin–orbit coupling, a Hubbard U or long-range dispersion forces. VASP gives the energies, forces and stresses, and our own optimiser moves the atoms and the cell, with the stress corrected for the finite cutoff. In our tests, runs on one structure settled in states up to 0.17 eV per atom apart, and volumes were up to 8% too small."}, "values": {"volume_Å3_per_atom": 37.46, "density_g_per_cm3": 2.32, "formation_energy_eV_per_atom": -1.175, "band_gap_eV": 2.56, "least_direct_gap_eV": 2.68, "magnetic_order": "none"}, "structure": {"cell": {"a": 7.66}, "sites": [["K", "8c", 0.25, 0.25, 0.25], ["Se", "4a", 0, 0, 0]], "relaxed_in": "MS2", "starting_structure": "a measured one from the Crystallography Open Database", "before_relaxation": {"space_group": "Fm-3m", "cell": {"a": 7.676}, "sites": [["K", "8c", 0.25, 0.25, 0.25], ["Se", "4a", 0, 0, 0]]}}, "measured": ["Measured at an unlisted temperature: a = 7.676 Å (Zintl et al., Zeitschrift für Elektrochemie und angewandte physikalische Chemie 40, 588, 1934; COD 1011376). Cells that old were often given in kX units, and so may be 0.2% too short. The relaxed volume is 0.6% smaller."], "notes_on_the_results": {"notes": ["Relaxed K₂Se: space group Fm-3m, 3 atoms in the primitive cell, 37.46 Å³ per atom, 2.32 g/cm³", "Neighbours: K has 4 Se at 3.32 Å [KSe₄ tetrahedron]. Se has 8 K at 3.32 Å [SeK₈ cube]. The shortest K–K distance is 3.83 Å.", "Formation energy: −1.175 eV per atom, from bcc K (space group Im-3m) and trigonal Se (space group P3_121).", "Magnetism: no moments survive from a start with parallel spins.", "Band gap (MS2): 2.56 eV, indirect, from X to Γ. The least direct gap is 2.68 eV, at Γ."]}, "run_times": {"this_calculation": ["VASP, MS2 single point (3 atoms, 4×4×4 k-mesh, spin-polarised, light settings): 29 s on 4 vCPUs (Intel Xeon).", "The learned potential PET-OMat, finite-difference Hessian to precondition DFT's relaxation, 2 runs (3 atoms): 8 to 10 s each on 4 vCPUs.", "VASP, MS2 relaxation, 2 runs (3 atoms, 3 steps): 43 s (4×4×4 k-mesh) and 76 s (6×6×6 k-mesh) on 4 vCPUs.", "VASP, MS2 single point with band energies (3 atoms, 5×5×5 k-mesh, bands at 41 k-points): 58 s on 4 vCPUs (Intel Xeon).", "Together these used 15 vCPU-minutes."]}}